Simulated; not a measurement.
{"formula": "Ag2Ga2TeSe3", "space_group": "C2", "property": "point defect", "of": {"defect": "Te on Se's site", "site": ["Se", "4c", 0.251, 0.2306, 0.286]}, "method": {"name": "r²SCAN+rVV10 supercell at one k-point, searched from several starting structures in PBEsol, corrected for its size, and set against HSE06's band edges", "program": "VASP 6.6.1, with our DFT code for the band edges and the permittivity, and pydefect 0.10.1 for the correction", "known_error": "This sort of defect wasn't checked systematically, but donors' levels deeper than 0.1 eV were 0.4 eV from measured ones on average, and anion vacancies' 0.6 eV; formation energies were 0.5 eV off for Schottky and Frenkel pairs, nearly all in halides, and a like calculation of neutral oxygen vacancies was 0.8 eV off."}, "notes": ["Charges from +2 to −2 were calculated, in a supercell of 48 atoms whose images lie 11.1 Å apart. There, at one mean-value k-point, away from Γ, VASP relaxed 13 defect structures with PBEsol, and then, with r²SCAN+rVV10, the best at each charge that the defect held. A relaxation stops, often at its first step in the second functional, once it is predicted to gain under 4 meV more in the first or 8 meV in the second, and that gain is counted. One that runs out of steps may have up to 50 meV left. The size correction (after Kumagai and Oba) uses a static permittivity of 10.8 to 11.1 by axis. Of two sites it is on the one that is lowest at a charge of 0, by 0.04 eV in PBEsol. Its other charges were started only there, and on another site its levels may differ.", "The remaining notes are on the crystal's structure and ground state.", "r²SCAN+rVV10 puts Cu's and Ag's filled d levels too high, so such a compound's gap is typically 0.6 to 1.1 eV too narrow, and can close."], "caution": "Some of these results are doubtful; see the notes after them.", "values": {"host_band_gap_eV": 1.37, "stable_charges": [0], "transition_levels": [], "formation_energy_with_fermi_level_at_valence_band_top_eV": {"+1": 0.31, "0": 0.05}, "formation_energy_with_fermi_level_in_mid_gap_eV": 0.05, "growth_for_these_energies": {"favours_the_defect": "most", "chemical_potentials_from_elements_at_0_K_eV": {"Te": -0.24, "Se": -0.68}, "in_equilibrium_with": ["the phases into which the crystal would decompose, in its place", "solid AgGaTe₂ from the Materials Project"]}, "opposite_growth": {"chemical_potentials_from_elements_at_0_K_eV": {"Te": 0.0, "Se": -0.4}, "in_equilibrium_with": ["the phases into which the crystal would decompose, in its place", "solid AgGaSe₂ from the Materials Project"], "adds_to_formation_energy_eV": 0.03}}, "structure": {"cell": {"a": 12.629, "b": 6.01, "c": 6.144, "beta": 117.71}, "sites": [["Ag", "4c", 0.1343, 0, 0.8754], ["Ga", "4c", 0.1276, 0.4748, 0.3867], ["Te", "2a", 0, 0.7146, 0], ["Se", "2b", 0, 0.2561, 0.5], ["Se", "4c", 0.251, 0.2306, 0.286]], "relaxed_in": "r²SCAN+rVV10", "starting_structure": "a calculated one from the Materials Project"}, "ground_state": {"method": "r²SCAN+rVV10", "program": "our DFT code", "energy_above_hull_meV_per_atom": 12, "magnetic_order": "none"}, "notes_on_the_results": {"notes": ["Aligned by the mean electrostatic potential, HSE06's valence-band top lies 0.32 eV below r²SCAN+rVV10's, and its conduction-band bottom 0.25 eV above r²SCAN+rVV10's, whose gap is 0.79 eV with the supercell's settings. These values leave out spin–orbit coupling, which narrows the ground state's gap by 0.07 eV. Unless it is said below, a deep level stays put while those edges move, so its depth changes by that edge's shift.", "The defect is neutral at every Fermi level, with no level in the gap. No positive state was found to be stable in the gap (though the crossing (+1/0) lies only 0.26 eV inside the valence band).", "At a charge of 0, it has 2 Ga at 2.59 Å and 2 Ag at 2.74 Å, where Se had 2 Ga at 2.42 Å and 2 Ag at 2.65 Å.", "These energies put the crystal 12 meV per atom above its competing phases of other formulas, which is within the functional's error, so it is taken as level with them, which narrows the chemical potentials' range or fixes them.", "At a charge of +1, where it isn't stable, the last carriers may be the band's own, which only so small a cell holds near the defect. An electron that might trap itself beside it wasn't sought. Only the nearest neighbours are listed, so longer bonds may be left out."]}, "run_times": {"this_property": ["Our DFT code, r²SCAN single point, 2 runs (8 atoms): 11 s (48 k-points) and 19 s (200 k-points) on 4 vCPUs.", "Our DFT code, r²SCAN single point with band energies, 3 runs (8 atoms): from 8 s (120 k-points, bands at 5 k-points) to 81 s (120 k-points, bands at 194 k-points) on 4 vCPUs, summing to 1.7 min.", "Our DFT code, HSE06 single point with band energies (8 atoms, 75 k-points, bands at 2 k-points): 1.7 min on 16 vCPUs (AMD EPYC).", "Our DFT code, r²SCAN DFPT Γ-point phonons, permittivity and Born charges with their ground state (8 atoms, 120 k-points, 7×7×7 k-mesh for the density and further k-points of its own for the field's response): 2.9 min on 16 vCPUs (AMD EPYC).", "pydefect, finite-size charge corrections, 12 runs: 2 s each on 4 vCPUs (Intel Xeon), summing to 24 s.", "Its runs, timed or not, include those on the perfect crystal, and any on an element, but not those behind its hull of competing phases."]}}